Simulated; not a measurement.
{"formula": "MgAg6Al", "space_group": "P-6m2", "property": "optical response and colour of a metal", "method": {"name": "r²SCAN", "program": "dft", "known_error": "In our tests on 21 metals, its reflectance near 633 nm missed the measured one by 4 percentage points in the median, but by 19 to 28 in copper, TiN and AuAl₂, and in an earlier test by 38 in VN."}, "notes": ["The spectrum is that of independent particles, without local fields or spin–orbit coupling. The free electrons' damping isn't calculated, but taken as 0.1 eV. The transitions between bands are smeared by 0.1 eV, and their lifetimes, which would smooth peaks and dips, are left out.", "A reflectance is a flat surface's at normal incidence, and the colour is that of its mirror reflection in daylight. They and ε are means over polarisations. The film is free-standing and has that mean ε, and the sunlight is AM1.5G. The sphere is far smaller than the wavelength, and a value for a range is a mean over photon energy.", "r²SCAN puts the filled d bands of Ag too high, so any transitions from them begin too low, in a true metal by some tenths of an eV.", "The lowest plasmon is taken as the first energy at which ε₁ rises through zero with an ε₂ under 2, or under 5 if that zero is sharp. The strongest peak of energy loss can lie far higher."], "values": {"unscreened_plasma_energy_of_free_electrons_eV": 7.19, "least_unscreened_plasma_energy_over_polarisations_eV": 6.64, "polarisation_of_plasmon_and_onset": "along c", "lowest_plasmon_eV": 7.71, "interband_onset_eV": null, "reflectance_percent": {"450 nm": 72, "550 nm": 83, "633 nm": 86, "650 nm": 86}, "permittivity_at_633_nm": {"ε1": -20, "ε2": 7.1}, "interband_ε2": {"0.5 eV": 91, "0.75 eV": 39, "1 eV": 42, "1.25 eV": 26, "1.5 eV": 13, "2 eV": 6.1, "3 eV": 3.9, "5 eV": 3.9}, "plasmonic_quality_−ε1/ε2_at_633_nm": 2.8, "colour_CIELAB": {"L*": 93, "a*": -1, "b*": 9, "C*": 9}, "sunlight_absorbed_by_an_opaque_piece_percent": 16, "daylight_through_a_10_nm_film_percent": 40, "width_of_hyperbolic_range_eV": 0.0, "absorption_of_a_small_sphere_in_water_um2_per_um3": {"400 to 700 nm": 25, "700 to 1350 nm": 1.4}, "mean_interband_ε2_from_800_to_2500_nm": 38}, "structure": {"cell": {"a": 5.759, "c": 4.728}, "sites": [["Mg", "1a", 0, 0, 0], ["Ag", "3j", 0.498, 0.502, 0], ["Ag", "3k", 0.8332, 0.1668, 0.5], ["Al", "1d", "1/3", "2/3", 0.5]], "relaxed_in": "r²SCAN", "starting_structure": "a calculated one from the Open Quantum Materials Database"}, "ground_state": {"method": "r²SCAN", "program": "dft", "energy_above_hull_meV_per_atom": 21, "magnetic_order": "none"}, "notes_on_the_results": {"notes": ["The free electrons' plasma energy is 7.19 eV (6.6 across c and 8.2 along c). The plasmon is given for light polarised along c, where the crystal conducts best. With the transitions between bands, the lowest plasmon lies at 7.71 eV, where that polarisation's ε₁ rises through zero and ε₂, with the free electrons' part, is 1.9. By axis, the lowest plasmons are: none under 8 eV (a zero at 7.43 eV is too damped) across c and 7.71 eV along c.", "Up to 8 eV, the mean ε₂ of the transitions between bands has a local peak of 5.1 at 3.4 eV. For light polarised along c, the ε₂ of the transitions between bands is already over 1 at 0.3 eV, the lowest energy that is looked at, so no onset is given. A clear window, in which it stays under 1 just above the plasmon, is looked for only where the plasmon lies under 5 eV.", "At 633 nm, depending on the polarisation, it reflects 89% across c and 79% along c, a contrast of 10 points.", "The absorption of a small sphere of it in water has no strong, clear peak between 0.5 and 5 eV, but rises to 109 μm² per μm³ by 5 eV. The sphere's plasmon needs ε₁ near −3.5 and a small ε₂.", "From 7.44 eV to 7.71 eV, ε₁ is negative for one polarisation and positive for another. But to count as hyperbolic it has to be larger in size than ε₂ in both, and no such range is 0.05 eV wide. Within that stretch it comes nearest at 7.65 eV, where ε is 0.09 + 1.9i across c and −0.09 + 1.9i along c."]}, "run_times": {"this_property": ["r²SCAN single point with independent-particle optics (8 atoms, 576 k-points, 107 bands, k·p interpolation between the k-points): 72 s on 4 vCPUs (AMD EPYC)."]}}